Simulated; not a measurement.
{"material": "amorphous SiO₂/largely crystalline HfO₂ with an oxide layer of 50% Li and 50% Sr", "family": "dipole layers between amorphous silica and largely crystalline hafnia", "design": {"dopant": "Sr", "codopant": "Li", "share": 50}, "added_cations_1e14_per_cm2": {"Li": 3.63, "Sr": 3.63}, "method": "Learned potentials made this structure. NEP89 quenched the two films, and PET-MAD relaxed them, and then, with every mass set to 25 u, melted the middle of the stack at 5000 K, held it at 3200 K for 4.5 ps, cooled it to 1400 K in 9 ps and then to 100 K, and relaxed it. r²SCAN at 500 eV (PAW, Γ point, dipole correction) then relaxed it for up to 12 steps, towards 0.12 eV/Å. Atoms tagged 0 stayed where the potentials put them, and those tagged 2 moved as one body. The undoped stacks' and crystalline oxides' values were calculated beforehand in the DFT code, with the same PAW files. A threshold shift is the vacuum step of a blank, which is the same stack with a layer of HfO₂, less this stack's.", "check_against_measurements": "This method missed its check: for six elements, differences between mean shifts were 0.32 V off, where 0.25 was allowed and predicting no change gives 0.44. That supports a large change's direction, and not its size. The other quantities are unchecked. No measured shift was compared for Li. Measured with Sr alone, in other stacks: the most negative of five caps of unknown dose (Kirsch et al., Applied Physics Letters, 2008), whose shifts were 0.25 to 0.6 V in size (Sivasubramani et al., VLSI Symposium 2007).", "limits": "There is no silicon channel, gate metal or fixed charge, and the layer was put at the interface by hand. The potentials have no explicit long-range electrostatics. PET-MAD's energies favour large dipoles more than r²SCAN's do, so it probably exaggerates differences between layers. The slab's free faces can set its gap. The melt's height is fixed by an assumed volume for each oxide, which the added thickness mostly repeats.", "note": "This is one small glass. Its step scatters from glass to glass by 0.6 to 1.2 V, depending on the layer, so only the mean of many is a prediction. A state's shares are as the DFT code divides it among the atoms, and another division would give other shares.", "zero_of_the_shifts": "The blank only adds HfO₂ to HfO₂, which should shift nothing, yet its vacuum step lies 0.26 ± 0.05 V from that of the stack with no layer, for an unknown cause. So the zero of these shifts is unsure by about that much, and those from the blank were mostly more negative than the measured ones.", "threshold_shift_of_all_cells_V": {"mean": -0.884, "standard_error": 0.082, "cells": 128, "mean_from_the_stack_with_no_layer": -0.619}, "r2SCAN": {"vacuum_step_hafnia_less_silica_eV": -2.097, "slab_gap_eV": 2.739, "highest_filled_state_shares": {"Si": 0.04, "O": 0.94, "Hf": 0.0, "Li": 0.0, "Sr": 0.02}, "lowest_empty_state_shares": {"Si": 0.0, "O": 0.4, "Hf": 0.6, "Li": 0.0, "Sr": 0.0}, "threshold_shift_V": 0.589, "largest_force_left_eV_per_angstrom": 0.199, "dopants": {"Li": {"effective_coordination_number": 3.31, "oxygen_bond_angstrom": 1.934, "share_of_its_oxygens_on_Si": 0.75, "share_of_its_oxygens_on_Hf": 0.42}, "Sr": {"effective_coordination_number": 4.7, "oxygen_bond_angstrom": 2.487, "share_of_its_oxygens_on_Si": 0.82, "share_of_its_oxygens_on_Hf": 0.35}}, "Si_O_Si_bridges": 38, "oxygens_on_one_Si": 20, "O_O_bonds": 0}, "structure_from_the_learned_potentials": {"cell_angstrom": [10.5, 10.5, 28.0], "elements": "Si O O O O O O Si O Si O O Si O Si Si O O O O O O O Si O Si Si Si O Si O O Si O Si O O O Si Si O O O O O O Si Si O O O O O O Si Si O O O O O Si Si O O O O Si O Si O Si O Hf Hf O Hf Hf Hf O O Hf Hf O O Hf Hf O Hf O O O O O O O Hf O Hf Hf O O O Hf O O O O O O Hf O O Hf O O O Hf O O O Hf O O O Hf O Hf O O O O O O O Hf Hf O Hf Hf O O O O O O Li Li Sr Sr Sr O Sr O Li O O Li", "tags": "00010101010100010110011010101001110000010110100111100011001011001011111012222121222122121121212221111221221122111111122222211221112121211221211111111111111111", "positions_angstrom": [[4.192, 7.309, 6.242], [10.113, 2.678, 6.918], [5.676, 0.878, 5.12], [5.794, 4.27, 13.744], [7.445, 2.252, 6.626], [3.408, 5.134, 12.948], [2.158, 2.069, 6.397], [6.327, 8.194, 11.511], [2.629, 6.923, 6.015], [8.711, 1.256, 15.411], [1.363, 6.406, 8.343], [0.994, 4.058, 12.663], [7.486, 5.762, 8.577], [6.693, 7.176, 8.464], [5.198, 10.013, 5.94], [8.65, 0.247, 9.746], [8.448, 8.192, 6.376], [7.678, 5.307, 10.13], [1.017, 8.537, 15.13], [10.499, 6.681, 5.975], [5.989, 3.708, 5.253], [3.707, 3.866, 15.372], [1.986, 6.032, 10.985], [3.377, 1.341, 7.193], [0.716, 9.047, 12.518], [1.363, 6.176, 6.715], [0.915, 9.636, 11.016], [5.959, 2.256, 6.003], [6.14, 9.598, 12.425], [1.162, 3.162, 7.079], [6.44, 9.789, 6.961], [8.605, 5.598, 12.651], [0.988, 6.773, 9.877], [10.104, 0.041, 10.502], [8.837, 1.728, 7.223], [5.156, 6.067, 5.883], [8.263, 9.516, 8.779], [6.666, 4.734, 7.623], [5.213, 7.354, 9.08], [0.714, 3.314, 18.274], [4.788, 8.552, 5.336], [4.833, 0.498, 10.457], [4.739, 6.09, 9.933], [4.737, 2.256, 7.103], [7.519, 0.453, 10.84], [1.644, 3.34, 8.634], [6.424, 5.077, 6.029], [6.05, 0.577, 11.548], [5.947, 1.884, 12.384], [3.241, 2.55, 10.88], [7.47, 0.637, 14.607], [8.926, 6.031, 7.893], [8.643, 1.626, 8.831], [3.774, 10.405, 6.609], [4.407, 4.847, 14.274], [8.584, 6.234, 11.222], [4.245, 7.67, 7.84], [7.83, 5.786, 5.528], [5.452, 8.531, 10.194], [1.404, 4.589, 6.392], [1.165, 6.554, 13.469], [1.551, 8.16, 13.651], [8.938, 6.659, 6.383], [8.978, 0.225, 6.611], [2.143, 0.189, 10.983], [2.813, 1.052, 8.69], [10.015, 6.377, 10.432], [3.334, 1.101, 10.245], [1.167, 8.389, 10.012], [1.81, 5.402, 12.519], [7.87, 7.756, 11.243], [8.029, 9.513, 7.169], [5.852, 7.569, 17.285], [9.413, 1.816, 22.453], [4.165, 9.65, 21.352], [0.666, 8.211, 22.876], [5.914, 1.814, 22.453], [2.504, 6.143, 18.774], [9.413, 7.066, 22.452], [3.917, 1.901, 18.503], [2.415, 8.533, 21.059], [7.663, 9.652, 21.355], [2.415, 7.062, 22.449], [6.964, 8.322, 15.081], [0.661, 5.77, 22.818], [0.664, 4.399, 21.35], [7.544, 8.769, 17.291], [7.659, 5.772, 22.825], [2.418, 0.596, 18.831], [2.389, 9.944, 17.248], [7.665, 2.965, 22.879], [7.673, 2.042, 18.947], [5.914, 3.285, 21.064], [4.045, 4.665, 19.008], [7.665, 8.214, 22.88], [4.164, 8.211, 22.878], [7.663, 4.402, 21.353], [3.134, 8.226, 13.286], [7.7, 3.554, 17.484], [5.917, 0.962, 18.731], [5.925, 2.341, 17.161], [2.414, 3.282, 21.058], [4.162, 2.962, 22.878], [4.188, 8.74, 17.454], [7.659, 0.523, 22.828], [9.402, 0.563, 20.868], [0.595, 4.645, 19.204], [4.167, 9.944, 19.222], [0.667, 2.961, 22.877], [2.41, 0.558, 20.867], [4.978, 8.073, 14.239], [7.644, 7.334, 18.901], [4.14, 7.225, 19.11], [4.282, 3.528, 17.277], [8.884, 5.249, 16.972], [4.338, 9.353, 15.549], [9.778, 2.817, 17.681], [0.665, 9.649, 21.351], [9.413, 8.537, 21.064], [5.909, 0.562, 20.868], [0.661, 0.52, 22.82], [4.164, 4.4, 21.35], [2.411, 5.808, 20.866], [4.688, 6.29, 14.988], [8.805, 0.297, 16.851], [5.914, 7.063, 22.452], [5.908, 5.811, 20.866], [5.94, 6.155, 18.755], [0.922, 1.955, 19.134], [7.768, 9.981, 19.136], [4.165, 0.52, 22.823], [5.969, 4.816, 17.208], [5.915, 8.536, 21.064], [10.174, 1.356, 14.807], [9.402, 5.812, 20.867], [9.31, 6.26, 18.628], [9.379, 0.871, 18.75], [9.414, 3.287, 21.064], [2.414, 1.813, 22.45], [0.9, 8.521, 17.12], [4.164, 5.769, 22.822], [0.504, 9.939, 19.016], [7.67, 4.771, 19.237], [0.712, 7.123, 18.735], [2.608, 7.32, 17.099], [5.939, 10.122, 17.316], [3.884, 6.828, 11.488], [6.67, 2.481, 13.96], [5.162, 3.984, 11.21], [0.439, 3.506, 14.978], [0.816, 2.728, 10.622], [8.196, 2.86, 15.616], [7.488, 5.827, 14.712], [5.638, 7.118, 12.479], [5.884, 0.104, 15.495], [1.924, 3.663, 17.265], [9.412, 7.976, 17.167], [7.723, 9.53, 13.819]]}, "structure_after_r2SCAN": {"cell_angstrom": [10.5, 10.5, 28.0], "elements": "Si O O O O O O Si O Si O O Si O Si Si O O O O O O O Si O Si Si Si O Si O O Si O Si O O O Si Si O O O O O O Si Si O O O O O O Si Si O O O O O Si Si O O O O Si O Si O Si O Hf Hf O Hf Hf Hf O O Hf Hf O O Hf Hf O Hf O O O O O O O Hf O Hf Hf O O O Hf O O O O O O Hf O O Hf O O O Hf O O O Hf O O O Hf O Hf O O O O O O O Hf Hf O Hf Hf O O O O O O Li Li Sr Sr Sr O Sr O Li O O Li", "tags": "00010101010100010110011010101001110000010110100111100011001011001011111012222121222122121121212221111221221122111111122222211221112121211221211111111111111111", "positions_angstrom": [[4.192, 7.309, 6.242], [10.113, 2.678, 6.918], [5.676, 0.878, 5.12], [5.532, 4.566, 13.605], [7.445, 2.252, 6.626], [3.236, 5.38, 12.772], [2.158, 2.069, 6.397], [6.236, 8.354, 11.529], [2.629, 6.923, 6.015], [8.241, 1.868, 15.217], [1.363, 6.406, 8.343], [0.817, 4.312, 12.343], [7.486, 5.762, 8.577], [6.693, 7.176, 8.464], [5.198, 10.013, 5.94], [8.628, 0.266, 9.723], [8.448, 8.192, 6.376], [7.669, 5.36, 10.149], [0.612, 8.842, 14.886], [10.499, 6.681, 5.975], [5.989, 3.708, 5.253], [3.412, 4.201, 15.217], [1.915, 6.404, 10.933], [3.377, 1.341, 7.193], [0.498, 9.022, 12.285], [1.363, 6.176, 6.715], [0.843, 9.692, 10.861], [5.959, 2.256, 6.003], [6.012, 9.809, 12.371], [1.162, 3.162, 7.079], [6.44, 9.789, 6.961], [8.593, 5.687, 12.672], [0.875, 6.942, 9.779], [10.096, 0.185, 10.438], [8.837, 1.728, 7.223], [5.156, 6.067, 5.883], [8.263, 9.516, 8.779], [6.666, 4.734, 7.623], [5.213, 7.354, 9.08], [0.33, 4.103, 18.021], [4.788, 8.552, 5.336], [4.821, 0.601, 10.364], [4.718, 6.133, 9.964], [4.737, 2.256, 7.103], [7.509, 0.462, 10.827], [1.644, 3.34, 8.634], [6.424, 5.077, 6.029], [6.027, 0.742, 11.44], [5.977, 2.121, 12.162], [3.093, 2.512, 10.943], [6.936, 1.155, 14.603], [8.926, 6.031, 7.893], [8.643, 1.626, 8.831], [3.774, 10.405, 6.609], [4.152, 5.157, 14.139], [8.524, 6.334, 11.223], [4.245, 7.67, 7.84], [7.83, 5.786, 5.528], [5.41, 8.579, 10.162], [1.404, 4.589, 6.392], [0.99, 6.669, 13.454], [1.294, 8.306, 13.528], [8.938, 6.659, 6.383], [8.978, 0.225, 6.611], [2.164, 0.101, 10.958], [2.813, 1.052, 8.69], [9.934, 6.544, 10.421], [3.276, 1.105, 10.243], [0.975, 8.558, 9.722], [1.66, 5.638, 12.366], [7.76, 7.823, 11.314], [8.029, 9.513, 7.169], [5.354, 8.148, 16.983], [8.977, 2.57, 22.237], [3.729, 10.403, 21.136], [0.23, 8.964, 22.661], [5.478, 2.568, 22.238], [2.047, 6.692, 18.488], [8.977, 7.819, 22.236], [3.491, 2.535, 18.258], [1.979, 9.287, 20.844], [7.227, 10.406, 21.14], [1.979, 7.816, 22.233], [6.732, 8.762, 14.973], [0.225, 6.524, 22.603], [0.228, 5.153, 21.135], [7.086, 9.355, 16.964], [7.223, 6.526, 22.61], [2.001, 1.242, 18.611], [1.939, 10.541, 17.026], [7.229, 3.718, 22.663], [7.344, 2.76, 18.761], [5.478, 4.039, 20.848], [3.738, 5.342, 18.877], [7.229, 8.968, 22.664], [3.728, 8.965, 22.662], [7.227, 5.156, 21.138], [2.88, 8.439, 13.234], [7.321, 4.219, 17.3], [5.602, 1.577, 18.532], [5.58, 2.954, 17.014], [1.978, 4.036, 20.843], [3.726, 3.715, 22.662], [3.75, 9.362, 17.283], [7.223, 1.277, 22.612], [8.966, 1.317, 20.652], [0.045, 5.353, 19.02], [3.738, 10.609, 19.017], [0.231, 3.715, 22.661], [1.974, 1.312, 20.651], [4.673, 8.452, 14.212], [7.159, 8.035, 18.616], [3.682, 7.868, 18.856], [3.927, 4.152, 17.138], [8.456, 5.949, 16.744], [3.975, 9.881, 15.323], [9.444, 3.558, 17.363], [0.229, 10.403, 21.135], [8.977, 9.291, 20.848], [5.473, 1.316, 20.652], [0.225, 1.274, 22.605], [3.728, 5.154, 21.135], [1.975, 6.562, 20.65], [4.399, 6.61, 14.849], [8.48, 0.992, 16.657], [5.478, 7.816, 22.237], [5.472, 6.565, 20.65], [5.478, 6.807, 18.528], [0.606, 2.705, 18.791], [7.336, 10.737, 18.937], [3.729, 1.274, 22.608], [5.589, 5.426, 17.016], [5.479, 9.29, 20.848], [9.583, 1.972, 14.392], [8.966, 6.566, 20.651], [8.864, 6.974, 18.406], [9.011, 1.574, 18.532], [8.978, 4.041, 20.848], [1.978, 2.567, 22.235], [0.511, 9.086, 16.849], [3.728, 6.523, 22.606], [0.103, 10.678, 18.891], [7.263, 5.49, 19.023], [0.314, 7.779, 18.481], [2.213, 7.904, 16.85], [5.508, 10.714, 17.125], [3.826, 6.944, 11.451], [6.366, 2.888, 13.773], [4.929, 4.045, 11.111], [-0.468, 4.286, 14.363], [0.694, 2.724, 10.57], [7.74, 3.482, 15.402], [7.102, 6.26, 14.507], [5.498, 7.378, 12.563], [5.237, 0.882, 15.368], [1.643, 4.734, 17.266], [9.009, 8.682, 16.994], [7.376, 10.077, 13.799]]}, "run_times": ["melt and quench of 2 cells with the learned potential PET-MAD, 64 runs (158 atoms): 2,682 to 5,552 s each on 4 vCPUs (AMD EPYC, Intel Xeon).", "r²SCAN relaxation, 128 runs (158 atoms): 75 to 1,528 s each on 16 vCPUs (AMD EPYC, Intel Xeon).", "HSE06 single point, 4 runs (158 atoms): 374 to 922 s each on 16 vCPUs (AMD EPYC, Intel Xeon)."]}